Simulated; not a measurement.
{"formula": "Ca6TiO8", "space_group": "Fm-3m", "property": "electronic permittivity and Born charges", "method": {"name": "HSE06 perturbation theory, with the ions held, on the structure from r²SCAN", "program": "dft", "known_error": "In our tests of HSE06 on 19 crystals without moments, the electronic permittivity was typically 2% from the measured one, and at worst 35% too low."}, "notes": ["The indices and the reflectance, at normal incidence, hold well below the gap and above the vibrations, and the polarisability is by Clausius and Mossotti's relation.", "Tensors have x along a and y in the plane of a and b, and a Born tensor is that of the atom at its site's listed position, with a row for each direction of the field. An element's sites are numbered in the structure's order.", "The structure's stability wasn't tested in HSE06.", "The remaining notes are on the crystal's structure and ground state.", "In a wide-gap oxide of Ti, V, Nb, Ta, Mo or W, the gap in r²SCAN is typically 0 to 15% below the measured edge of absorption, by our tests."], "values": {"electronic_permittivity": 3.35, "refractive_index": 1.83, "principal_refractive_indices": [1.831, 1.831, 1.831], "birefringence": 0.0, "reflectance_below_the_gap": 0.086, "electronic_polarisability_Å3_per_formula_unit": 21.9, "electronic_permittivity_tensor": [[3.35, 0, 0], [0, 3.35, 0], [0, 0, 3.35]], "born_charges_e": [{"site": "Ca", "mean": 2.32, "tensor": [[2.37, 0, 0], [0, 2.29, 0.78], [0, 0.78, 2.29]]}, {"site": "Ti", "mean": 4.54}, {"site": "O1", "mean": -2.25}, {"site": "O2", "mean": -2.32, "tensor": [[-2.86, 0, 0], [0, -2.05, 0], [0, 0, -2.05]]}]}, "structure": {"cell": {"a": 9.416}, "sites": [["Ca", "24d", 0, 0.25, 0.25], ["Ti", "4a", 0, 0, 0], ["O", "8c", 0.25, 0.25, 0.25], ["O", "24e", 0.2131, 0, 0]], "relaxed_in": "r²SCAN", "starting_structure": "a calculated one from the Alexandria database"}, "ground_state": {"method": "r²SCAN", "program": "dft", "energy_above_hull_meV_per_atom": 15, "magnetic_order": "none"}, "run_times": {"this_property": ["HSE06 single point (15 atoms, 16 k-points): 10 s on 16 vCPUs (AMD EPYC).", "HSE06 DFPT permittivity and Born charges with their ground state (15 atoms, 16 k-points): 67 s on 16 vCPUs (AMD EPYC).", "Together these used 21 vCPU-minutes."]}}